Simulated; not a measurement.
{"formula": "SrAuScSe3", "space_group": "P2_1/m", "property": "lattice thermal conductivity", "of": {"temperature_K": 300}, "method": {"name": "harmonic phonons by finite displacements in r²SCAN", "program": "Our DFT code for the forces and phonopy 4.13 for the interpolation, with our own scripts for the force constants and sums", "known_error": "In our tests of r²SCAN, 11 of 136 crystals with a measured structure had an imaginary mode, and in 7 crystals whose lowest mode was at 20i to 73i cm⁻¹, VASP's lay within 9 cm⁻¹ of it."}, "notes": ["The electrons are smeared by 0.15 eV, which weakens any anomaly that comes from the Fermi surface.", "In a metal an imaginary mode can depend on the functional: in our test on a compound without moments, one of about 70i cm⁻¹ in r²SCAN was a real 75 in PBEsol.", "The k-points can move a metal's low modes far: in our tests a denser mesh raised one by half in one metal, and made a large imaginary one real in another.", "The values leave out spin–orbit coupling."], "caution": "The crystal's structure or ground state is in some doubt; see the notes after the results.", "values": {"conductivity_W_per_m_K": null}, "structure": {"cell": {"a": 8.034, "b": 4.033, "c": 9.32, "beta": 105.9}, "sites": [["Sr", "2e", 0.2157, 0.25, 0.2563], ["Au", "2e", 0.1138, 0.25, 0.5823], ["Sc", "2e", 0.6787, 0.25, 0.166], ["Se", "2e", 0.0946, 0.25, 0.8595], ["Se", "2e", 0.5617, 0.25, 0.8623], ["Se", "2e", 0.6982, 0.25, 0.4644]], "relaxed_in": "r²SCAN", "starting_structure": "a calculated one from the Open Quantum Materials Database"}, "ground_state": {"method": "r²SCAN", "program": "our DFT code", "energy_above_hull_meV_per_atom": 66, "magnetic_order": "none"}, "notes_on_the_results": {"notes": ["No conductivity was calculated, since the Boltzmann equation needs every phonon to be real.", "There are imaginary modes at 2 of the 8 wavevectors that were calculated. The lowest calculated mode is 15i cm⁻¹ at Γ. It has 62% of its kinetic energy on Au and 25% on Se, and moves the atoms mostly along b. Au moves furthest. So the crystal, as calculated, would probably distort at 0 K, unless zero-point motion prevents it. Heat can make such a structure stable, which harmonic phonons can't show. The interpolation between the waves goes down to 27i cm⁻¹, which may be its own error.", "The remaining notes are on the crystal's structure and ground state.", "In r²SCAN, a gap as narrow as this crystal's is often half the real one, or less."]}, "run_times": {"this_property": ["Our DFT code, r²SCAN single point, 194 runs: from 14 s (12 atoms, 240 k-points) to 3.8 min (24 atoms, 240 k-points) on 16 vCPUs, summing to 5.2 h.", "phonopy, phonon spectrum and thermal properties from given force constants (12 atoms): 2 s on 4 vCPUs (AMD EPYC).", "phonopy, phonon density of states from given force constants (12 atoms): 2 s on 4 vCPUs (AMD EPYC).", "Together these used 83 vCPU-hours."]}}